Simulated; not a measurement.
{"formula": "RbWSbO6", "space_group": "Ima2", "property": "spin–orbit splittings at the band edges", "method": {"name": "r²SCAN with spin–orbit coupling", "program": "dft", "known_error": "In our tests on 11 semiconductors with no atom heavier than tellurium, r²SCAN's split-off energies were typically 5% under the measured ones (in Carrier and Wei, arXiv:cond-mat/0403409), while its gaps are usually too narrow, and its spin splittings have had only one test against measurement (Sakano et al., arXiv:1205.3005)."}, "notes": ["The bands, and so the gap, were made self-consistent with spin–orbit coupling, with no atom moved.", "Coordinates of k are in the reciprocal axes of the conventional cell.", "The remaining notes are on the crystal's structure and ground state.", "In a wide-gap oxide of Ti, V, Nb, Ta, Mo or W, the gap in r²SCAN is typically 0 to 15% below the measured edge of absorption, by our tests."], "structure": {"cell": {"a": 7.186, "b": 10.182, "c": 7.456}, "sites": [["Rb", "4b", 0.25, 0.1349, 0], ["W", "4b", 0.25, 0.7401, 0.2355], ["Sb", "4a", 0, 0, 0.4554], ["O", "4b", 0.25, 0.0757, 0.4519], ["O", "4b", 0.25, 0.6835, 0.4611], ["O", "8c", 0.0634, 0.6273, 0.146], ["O", "8c", 0.0636, 0.6292, 0.7671]], "relaxed_in": "r²SCAN", "starting_structure": "a calculated one from the Materials Project"}, "values": {"r²SCAN_gap_without_the_coupling_eV": 3.39, "r²SCAN_gap_with_the_coupling_eV": 3.37, "valence_top_at": "near k = (0.57, 0, 0.01)", "conduction_bottom_at": "near k = (0.07, 0, 0.01)", "valence_spin_splitting_meV": 0, "conduction_spin_splitting_meV": 32, "conduction_spin_splitting_coefficient_α_eV_Å": 0.26}, "ground_state": {"method": "r²SCAN", "program": "dft", "energy_above_hull_meV_per_atom": 0, "magnetic_order": "none"}, "notes_on_the_results": {"notes": ["Without the coupling, neither edge is a threefold level that lies clear of the other bands, so no split-off energy is given.", "Spins at the valence edge: the band's two branches lie within 1 meV of each other. The edge is a valley away from the k-points at which time reversal makes them meet, so it has no linear coefficient.", "Spins at the conduction edge: the band's two branches lie 32 meV apart. The edge lies 0.062 Å⁻¹ from Γ, where time reversal makes them meet, and 7.0 meV lower than the band there. Near Γ they part by 2αk, with a linear coefficient α of 0.26 eV Å along [1 0 0], 0.19 along [0 1 0], and next to nothing at right angles to both. The spins turn the opposite way to k as k goes round the point, in Dresselhaus's pattern. Their component along any one axis makes up at most 67% of their squared length, with each direction of k weighted by its splitting squared. Rashba's pattern makes up 3% of the spins' squared length, with the same weights."]}, "run_times": {"this_property": ["r²SCAN+SOC single point with band energies (18 atoms, 45 k-points, with a search for the band edges over many further k-points): 69 s on 16 vCPUs (Intel Xeon)."]}}